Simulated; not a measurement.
{"material": "hydrogenated amorphous silicon, with 10% H", "defect": "electrons trapped by the film itself", "method": "These results are calculated by density functional theory, in the hybrid HSE06 unless a key names another functional. The film is modelled by 6 periodic cells, with no surface, which were chosen from 20 for a low energy, a wide gap and few dangling bonds. First learned NEP potentials quenched them from the melt at about 20 K/ps and a chosen density, with springs against gas molecules, and the learned PET-MAD-S 1.6 annealed those. r²SCAN then aged each by keeping whichever of over 100 local disturbances lowered it, and r²SCAN+rVV10 relaxed it to zero stress. Plain r²SCAN then relaxed its atoms once more. Each site is one cell, with the deepest trap that was found in it at each charge. A plane-wave PAW code relaxed each charge at fixed volume and spin, first in r²SCAN (500 eV) from distorted starts and from the neighbouring charges' structures, and then in HSE06 (450 eV) from the best of those, at Γ. Spin–orbit coupling and zero-point motion are left out. Charged cells have Kumagai and Oba's correction, and vertical levels that of Gake et al., both in our own code, with the film's dielectric constants from perturbation theory in r²SCAN, at Γ in one to three of its cells.", "known_error": "The cell's size and the search weren't tested for this film. In oxides and nitrides each moved a site's level in HSE06 by about 0.2 eV. Three of its six cells have a three-fold Si of their own, and HSE06 gaps about 0.35 eV narrower. A state with no unpaired electron may hold its pair away from any added defect.", "check_against_measurements": "Only one quantity was checked in this film. In HSE06, the U of the dangling bond that an H vacancy leaves was 0.15 eV, with a standard deviation of 0.24 over four sites, against about 0.3 from spin resonance.", "definitions": "A level is the Fermi level at which two relaxed charges are equal in energy, whatever barrier lies between them. A vertical level keeps the atoms of its first charge, and has no attraction between electron and hole. Each method's edges are its own highest filled and lowest empty levels of the same cell with nothing added. They can be tail states, and they and the film's own traps can lie on the miscoordinated atoms that a fast quench leaves. U is the level at which a charge gains an electron less that at which it loses one. A carrier counts as spread if under about half of it lies in a sphere of 15 atoms' volume. So small a cell can't hold a shallow, hydrogen-like state. A state with no unpaired electron is spin-restricted. Each method has its own state of each charge, which is the lowest that it found, except that one with a spread carrier has to be 0.7 eV lower to count. Charges that weren't tried can be lower, as the film itself can trap further carriers. A bond is any contact within 0.45 Å of the covalent radii's sum that no third atom bridges at over 80°.", "charges_tried": ["0", "−1"], "charges_left_out_as_too_large_for_the_cell": ["−2"], "sites": 6, "levels": [{"charges": "0/−1", "above_valence_edge_in_hse06_ev": {"mean": 1.24, "standard_deviation": 0.34, "sites": 6}, "below_conduction_edge_in_hse06_ev": {"mean": 0.23, "standard_deviation": 0.14, "sites": 6}, "above_valence_edge_by_site_in_hse06_ev": [1.46, 1.6, 1.56, 1.02, 1.0, 0.81], "above_valence_edge_in_r2scan_ev": {"mean": 0.91, "standard_deviation": 0.31, "sites": 5}}], "vertical_levels": [{"from_charge": "−1", "to_charge": "0", "above_valence_edge_in_hse06_ev": {"mean": 1.03, "standard_deviation": 0.49, "sites": 5}, "below_conduction_edge_in_hse06_ev": {"mean": 0.49, "standard_deviation": 0.32, "sites": 5}, "above_valence_edge_by_site_in_hse06_ev": [1.34, 1.39, 1.43, 0.58, 0.42, null], "notes_on_hse06": ["At 1 of the 6 sites there is no value, as a carrier lay away from the defect, the orbital nearest the gap wasn't the defect's, the changed state wasn't found on it, or a calculation failed. The mean leaves such sites out."]}], "states_in_hse06": [{"charge": "0", "sites_where_it_is_the_lowest_of_the_charges_tried_somewhere_in_the_gap": 6, "sites_by_unpaired_electrons": {"0": 6}}, {"charge": "−1", "sites_by_where_its_carriers_lie": {"bound": 6}, "sites_where_it_is_the_lowest_of_the_charges_tried_somewhere_in_the_gap": 6, "sites_by_unpaired_electrons": {"1": 6}, "sites_by_element_with_most_spin": {"Si": 6}}], "film": {"cells": 6, "atoms_in_a_cell": {"H": 12, "Si": 108}, "atoms_of_all_its_cells_by_number_of_bonds_in_r2scan": {"H": {"1": 71, "2": 1}, "Si": {"3": 3, "4": 643, "5": 2}}, "density_in_r2scan_rvv10_g_per_cm3": 2.16, "static_dielectric_constant_in_r2scan": 13.69, "electronic_dielectric_constant_in_r2scan": 13.16, "gap_in_hse06_ev": 1.47, "gap_in_r2scan_ev": 1.1}, "run_times": ["a batch of r²SCAN relaxations, 30 runs (120 atoms): 14 to 841 s each on 16 vCPUs (AMD EPYC).", "a batch of HSE06 relaxations, 19 runs (120 atoms): 38 to 1,404 s each on 16 vCPUs (AMD EPYC).", "a batch of HSE06 single points, 5 runs (120 atoms): 34 to 46 s each on 16 vCPUs (AMD EPYC)."]}